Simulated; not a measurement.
{"formula": "BaAgAuSb2", "space_group": "I-4m2", "property": "electric field gradients and quadrupole couplings", "method": {"name": "r²SCAN+rVV10", "program": "dft", "known_error": "These runs use's own PAW data, which differ from the ground state's."}, "notes": ["The gradients are for atoms at rest. Vzz is the tensor's principal value of largest size. A coupling is the size of eQVzz/h, for the isotope's tabulated quadrupole moment Q (Stone, IAEA, INDC(NDS)-0833, 2021).", "Spin–orbit coupling is left out, which can move the gradients at and beside Au and Sb. In our tests it moved some heavy elements' by next to nothing, and Bi's in Bi₂Se₃ by over half."], "caution": "Some of these results are doubtful; see the notes after them.", "values": {"sites": {"Ba": {"Vzz_1e21_V_per_m2": -0.37, "asymmetry": 0.0, "isotope": "137Ba", "quadrupole_coupling_size_MHz": 2.11, "highest_NQR_line_MHz": 1.06}, "Ag": {"Vzz_1e21_V_per_m2": -1.91, "asymmetry": 0.0}, "Au": {"Vzz_1e21_V_per_m2": -4.36, "asymmetry": 0.0, "Vzz_axis": "along c", "isotope": "197Au", "quadrupole_coupling_size_MHz": 57.6, "highest_NQR_line_MHz": 28.8}, "Sb": {"Vzz_1e21_V_per_m2": 26.8, "asymmetry": 0.67, "isotope": "121Sb", "quadrupole_coupling_size_MHz": 352, "highest_NQR_line_MHz": 98.5}}}, "structure": {"cell": {"a": 4.889, "c": 11.274}, "sites": [["Ba", "2a", 0, 0, 0], ["Ag", "2c", 0, 0.5, 0.25], ["Au", "2d", 0, 0.5, 0.75], ["Sb", "4e", 0, 0, 0.373]], "relaxed_in": "r²SCAN+rVV10", "starting_structure": "a calculated one from the Alexandria database"}, "ground_state": {"method": "r²SCAN+rVV10", "program": "dft", "energy_above_hull_meV_per_atom": 63, "magnetic_order": "none"}, "notes_on_the_results": {"notes": ["By Löwdin's projections in the DFT code, Au's d orbitals hold 9.71 electrons, and dxy + dx²−y² − (dxz + dyz)/2 − dz² is 0.00, with z along the axis of Vzz. These counts move charge from anions to cations, so they compare only between sites with like neighbours, and to about 0.03 electron. A positive imbalance makes Vzz more positive, but uneven p orbitals, which aren't counted, often outweigh it.", "The gradient at Au is less sure than the known error says. Those of linear gold(I) were 11 to 38% too small, and those of square-planar gold(III) up to 1.9 mm/s off, most of all where the measured one is near zero.", "At Ba, Ag and Sb, a coarser mesh of k-points may change the gradient by up to a quarter, or by 0.04 × 10²¹ V/m² where it is small."]}, "run_times": {"this_property": ["r²SCAN+rVV10 single point with electric field gradients (5 atoms, 3,200 k-points): 93 s on 4 vCPUs (Intel Xeon).", "r²SCAN+rVV10 single point with electric field gradients on a coarser k-mesh as a check (5 atoms, 1,600 k-points): 52 s on 4 vCPUs (Intel Xeon).", "r²SCAN+rVV10 single point (5 atoms, 600 k-points): 36 s on 4 vCPUs (Intel Xeon).", "Together these used 12 vCPU-minutes."]}}